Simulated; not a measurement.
{"formula": "Ni5Pd5Pt2", "space_group": "C2/m", "property": "band gap", "method": {"name": "HSE06, without phonons or spin–orbit coupling", "program": "dft", "known_error": "In our tests HSE06 closed several narrow gaps, of up to 0.3 eV, and an optical one of 0.75 eV. A zero can also be false where the real crystal has a lower symmetry."}, "notes": ["The remaining notes are on the crystal's structure and ground state.", "r²SCAN can give a metal moments that are too large, or that the real one lacks, and can choose the wrong order."], "structure": {"cell": {"a": 11.546, "b": 3.646, "c": 8.562, "beta": 117.02}, "sites": [["Ni", "2a", 0, 0, 0], ["Ni", "4i", 0.0776, 0, 0.7469], ["Ni", "4i", 0.1712, 0, 0.5005], ["Pd", "2d", 0, 0.5, 0.5], ["Pd", "4i", 0.2565, 0, 0.2572], ["Pd", "4i", 0.3397, 0, 0.005], ["Pt", "4i", 0.4154, 0, 0.7422]], "relaxed_in": "r²SCAN", "starting_structure": "a calculated one from the Alexandria database"}, "values": {"band_gap_eV": 0.0}, "ground_state": {"method": "r²SCAN", "program": "dft", "energy_above_hull_meV_per_atom": 43, "band_gap_eV": 0.0, "band_gap_with_spin_orbit_eV": 0.0, "magnetic_order": "ferromagnetic"}, "notes_on_the_results": {"notes": ["Neither spin has a gap at the Fermi level in HSE06."]}, "run_times": {"this_property": ["HSE06 single point with band energies (12 atoms, 108 k-points, bands at 12 k-points, spin-polarised): 21 min on 16 vCPUs (AMD EPYC).", "HSE06 single point, with its SCF unconverged, 2 runs (12 atoms, 108 k-points, spin-polarised): 3.2 min each on 16 vCPUs (AMD EPYC).", "Together these used 7.3 vCPU-hours."]}}